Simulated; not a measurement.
{"formula": "NaPTeO5", "space_group": "P-1", "property": "large polarons", "method": {"name": "r²SCAN, by Fröhlich's model and Feynman's solution of it, from the band masses, the Born charges and the vibrations at Γ", "program": "dft", "known_error": "In our tests on six simple semiconductors and halides, the electrons' coupling lay within 20% of the value that follows from measurements in five (listed by Devreese, arXiv:cond-mat/0004497) and was half of it in CuCl (whose measured phonon we took from memory), and holes, edges of d or f bands and compounds of Pb, Bi or Po weren't tested."}, "notes": ["Spin–orbit coupling is left out. Where an edge is made of the levels of Te, other than s levels, it can change that carrier's mass severalfold, and the other values change with the mass.", "Masses are in electron masses, at the polar phonons' energy from each band edge, and α is the Fröhlich coupling. The model leaves out short-range forces, which can trap a carrier whatever its α.", "Here k is in the reciprocal vectors of the cell that is given.", "The remaining notes are on the crystal's structure and ground state.", "The gap in r²SCAN is typically 20 to 30% too narrow, by our tests."], "values": {"electron_frohlich_coupling": 3.84, "electron_polaron_binding_meV": 267, "electron_polaron_mass_m_e": 3.9, "hole_frohlich_coupling": 4.76, "hole_polaron_binding_meV": 320, "hole_polaron_mass_m_e": null, "mean_longitudinal_polar_phonon_meV": 66}, "structure": {"cell": {"a": 5.637, "b": 6.529, "c": 6.834, "alpha": 103.14, "beta": 106.66, "gamma": 109.38}, "sites": [["Na", "2i", 0.1738, 0.3567, 0.1219], ["P", "2i", 0.1777, 0.3633, 0.6748], ["Te", "2i", 0.3804, 0.9443, 0.7448], ["O", "2i", 0.0396, 0.6419, 0.2397], ["O", "2i", 0.0508, 0.2121, 0.4253], ["O", "2i", 0.2612, 0.9326, 0.9795], ["O", "2i", 0.3739, 0.6099, 0.7012], ["O", "2i", 0.3769, 0.2755, 0.8015]], "relaxed_in": "r²SCAN", "starting_structure": "a calculated one from the Open Quantum Materials Database"}, "ground_state": {"method": "r²SCAN", "program": "dft", "energy_above_hull_meV_per_atom": 0, "magnetic_order": "none"}, "notes_on_the_results": {"notes": ["ε∞ is 3.26 and ε₀ is 11.7, and 1/ε∞ − 1/ε₀, as a mean over directions, is 0.214. The longitudinal polar modes that screen most lie between 32 and 131 meV. One mean stands for them only roughly.", "Electrons, at a point near k = (0.42, −0.32, 0.22): the conductivity mass is 1.5, and α uses ⟨√m⟩² = 1.4. Summed over the polar modes, α is 3.84, and with a mean phonon of 66 meV the length √(ħ/2mω) is 6.4 Å. The polaron is bound by 267 meV, and its mass is 3.9.", "Holes, at the zone-boundary point k = (−0.5, 0.5, 0.5): the conductivity mass is 1.8, and α uses ⟨√m⟩² = 2.2. Summed over the polar modes, α is 4.76, and with a mean phonon of 63 meV the length √(ħ/2mω) is 5.3 Å. The polaron is bound by 320 meV, and its mass is 25. With the band's anisotropy, the coupling adds to the polaron's mass, to first order, as α = 7.75 would in a round band. By direction and band, the masses run from about 0.59 to 20 or more, so one mass stands for them only roughly. The polaron's mass counts as no value, since at so strong a coupling it rises steeply with any error in α, and the carrier may trap itself. Many carriers would lie further from the edge than the band was followed, so the conductivity mass and the polaron's mass are rough.", "Each band within 0.12 eV of an edge is calculated out to 0.4 Å⁻¹ from it, and interpolated smoothly between the calculated directions. The conductivity mass is from the carriers' mean squared speed in those bands, by Boltzmann's weights. Their kT is set to two fifths of the phonons' energy, so that a parabolic band's current would be carried at that energy.", "For the coupling and the range of masses, a band is taken as a parabola in each direction, which understates α and the polaron's mass where it flattens further out. Where it doesn't reach the phonons' energy, the parabola is fitted where it comes nearest to that, and is rough. In the coupling, a split-off band counts by its Boltzmann factor at 300 K, or is left out if it's over 0.04 eV away and flat in some direction. A polaron's mass is the conductivity mass times the factor that Feynman's whole solution gives for the ellipsoid that best fits its band."]}, "run_times": {"this_property": ["r²SCAN DFPT Γ-point phonons, permittivity and Born charges with their ground state (16 atoms, 48 k-points, further k-points of its own for the field's response): 38 s on 16 vCPUs (AMD EPYC).", "r²SCAN single point with band energies, 2 runs (16 atoms, 48 k-points): 11 s (bands at 189 k-points) and 13 s (bands at 393 k-points) on 16 vCPUs (AMD EPYC).", "r²SCAN single point with band energies, 3 runs (16 atoms, 48 k-points): from 13 s (bands at 1 k-point) to 15 s (bands at 30 k-points) on 4 vCPUs (AMD EPYC), summing to 42 s.", "r²SCAN single point with band energies, 5 runs (16 atoms, 48 k-points): from 8 s (bands at 15 k-points) to 30 s (bands at 30 k-points) on 4 vCPUs (Intel Xeon), summing to 1.7 min.", "Together these used 26 vCPU-minutes."]}}